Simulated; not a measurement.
{"formula": "Tl2TeI2Br4", "space_group": "I4/m", "property": "relaxed structure and formation energy", "method": {"name": "r²SCAN+rVV10", "program": "our DFT code"}, "notes": ["A learned potential took the relaxation's first steps, and DFT finished it. No distortion of lower symmetry was looked for, except any that an order of spins or orbitals brings, so the crystal may be unstable against one.", "The values with spin–orbit coupling rest on a further run, with no atom moved. All the others leave it out. In our tests on six compounds, our DFT code and VASP differed by 0.01 eV per atom on average in the coupling's effect on the formation energy.", "The hull is built from a list of measured and predicted phases of these elements, in the same method. Most of those were relaxed by a learned potential and then loosely by DFT, which in a few left the potential's cell as it was.", "Without spin–orbit coupling, which lowers free atoms of Tl, Pb, Bi and Po, the cohesive energy is too high.", "Our list of phases has no other structure of this formula, so none was compared.", "Without spin–orbit coupling, the gap in r²SCAN+rVV10 of a halide of Tl or Pb is typically about 10% too narrow."], "values": {"formation_energy_eV_per_atom": -0.595, "energy_above_hull_meV_per_atom": 5, "cohesive_energy_eV_per_atom": 2.38, "band_gap_eV": 1.92, "gap_is_direct": false, "least_direct_gap_eV": 2.22, "density_g_per_cm3": 5.92, "volume_Å3_per_atom": 34.61, "magnetic_order": "none", "formation_energy_with_spin_orbit_eV_per_atom": -0.548, "band_gap_with_spin_orbit_eV": 1.82, "least_direct_gap_with_spin_orbit_eV": 2.05, "dimensions_of_bonding": 3, "is_polar": false, "nearest_neighbours_Å": {"Te–Br": 2.71, "Te–I": 2.94, "Tl–Br": 3.48}, "neighbours": {"Tl": "4 Br at 3.48 Å and 4 I at 3.68 Å", "Te": "4 Br at 2.71 Å and 2 I at 2.94 Å [TeBr₄I₂ octahedron]", "I": "1 Te at 2.94 Å and 4 Tl at 3.68 Å", "Br": "1 Te at 2.71 Å and 2 Tl at 3.48 Å"}, "lowest_mixture_of_other_formulas": [{"formula": "Tl2TeBr6", "space_group": "P2_1/c", "share_of_atoms": 0.667, "formation_energy_eV_per_atom": -0.688, "structure_is_by_analogy": true}, {"formula": "Tl2TeI6", "space_group": "P2_1/c", "share_of_atoms": 0.333, "formation_energy_eV_per_atom": -0.426, "structure_is_from": "the Materials Project"}], "energy_above_that_mixture_meV_per_atom": 5}, "structure": {"cell": {"a": 7.349, "c": 11.533}, "sites": [["Tl", "4d", 0, 0.5, 0.25], ["Te", "2a", 0, 0, 0], ["I", "4e", 0, 0, 0.2553], ["Br", "8h", 0.1905, 0.3158, 0]], "relaxed_in": "r²SCAN+rVV10", "before_relaxation": {"source": "a calculated one, made by putting other elements into a structure from the Materials Project or the Crystallography Open Database and relaxing it with the learned potential PET-OMat", "space_group": "I4/m", "cell": {"a": 7.83, "c": 11.621}, "sites": [["Tl", "4d", 0, 0.5, 0.25], ["Te", "2a", 0, 0, 0], ["I", "4e", 0, 0, 0.2555], ["Br", "8h", 0.1685, 0.3065, 0]]}}, "notes_on_the_results": {"notes": ["Through its 4 I and 4 Br, Tl shares edges with 6 Tl and 4 Te, and corners with 4 Tl. Through its 2 I and 4 Br, Te shares edges with 8 Tl.", "The formation energy is relative to hcp Tl, trigonal Te, solid I₂ and solid Br₂.", "The Tl₂TeBr₆ in the mixture lies 5 meV per atom below a measured form, which is in space group P4/mnc (COD 1533512).", "No moments survive from a start with parallel spins.", "The band gap is indirect, from the zone-boundary point k = (0, 0, 1) to the zone-boundary point k = (0.5, 0, 0.5). The least direct gap lies at a point near k = (0.41, 0.04, 0.49). Here k is in the reciprocal axes of the conventional cell."], "on_the_method": {"known_error": "On compounds with a large volume per atom in our tests, it missed measured formation enthalpies by 0.06 eV per atom and volumes by 1.7% on average. Its competing phases and elements may have used any of our builds. Put on one zero, their energies agreed within 0.13 meV per atom in nine of ten, but about one magnetic run in fifty ended in another state."}}, "run_times": {"relaxation_and_ground_state": ["The learned potential PET-MAD, first guess at the structure, which DFT may not use (9 atoms): 17 s on 4 vCPUs (AMD EPYC).", "Our DFT code, r²SCAN+rVV10 single point, 2 runs (9 atoms, 3×3×3 k-mesh): 7 s (spin-polarised) and 7 s on 4 vCPUs.", "Our DFT code, r²SCAN+rVV10 relaxation (9 atoms, 3×3×3 k-mesh, 7 steps): 22 s on 4 vCPUs (Intel Xeon).", "Our DFT code, r²SCAN+rVV10 relaxation (9 atoms, 5×5×5 k-mesh, 3 steps): 8 s on 16 vCPUs (Intel Xeon).", "Our DFT code, r²SCAN+rVV10 single point with band energies (9 atoms, 3×3×3 k-mesh, bands at 55 k-points): 6 s on 16 vCPUs (Intel Xeon).", "Our DFT code, r²SCAN+rVV10 single point with band energies, 2 runs (9 atoms, 3×3×3 k-mesh): 11 s (bands at 17 k-points) and 14 s (bands at 29 k-points) on 4 vCPUs (Intel Xeon).", "Our DFT code, r²SCAN+rVV10+SOC single point with band energies (9 atoms, 3×3×3 k-mesh, bands at 10 k-points): 6 s on 16 vCPUs (Intel Xeon).", "Together these used 11 vCPU-minutes."]}}